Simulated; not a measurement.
{"formula": "Zn2Ga8Sn", "space_group": "Cmmm", "property": "orbital make-up of the electronic states", "method": {"name": "r²SCAN, with Löwdin's projections of the states", "program": "our DFT code", "known_error": "In our tests on 61 crystals, our DFT code and VASP agreed within 0.05 eV on a centre and 1 point on a share nine times in ten, but another choice of orbitals often changes a share by 10 to 60% of itself, and typically moves a centre by 0.1 eV, or by 0.3 for an early metal's d and 0.7 for a metal's p."}, "notes": ["Our DFT code projects the states on free atoms' orbitals, made orthogonal by Löwdin's method, and our own script averages over energy, so counts and shares are approximate.", "A shell's centre is the mean energy of the middle 80% of its filled states, over all its element's atoms, and its marks are the means around their 10% and 90% points. Its count includes its share of the bonds, so a formally empty shell has one too.", "In our tests against measurement (in arXiv:1505.05245 and arXiv:2007.11150), r²SCAN put the d states of Zn and Cd 1.6 to 3.2 eV too high.", "Energies are from the Fermi level, and states are counted down to −17 eV. A shell may have gaps between its marks, so its centre is a mean and needn't be a level. Weight in a distant band can pull a mark far out, and the centre too.", "Densities of states are of both spins, and are converged to about 5%, except beside narrow peaks and in dips. Those at the Fermi level are averaged over about 0.1 eV, so beside a steep edge they take in its tail.", "The rest of the states lies in shells that aren't named, such as most elements' outer s, or in no orbital, as between the atoms. Most metals' empty p shells aren't projected on, so their neighbours' counts and shares take in part of that weight.", "These states are calculated without spin–orbit coupling, which would split Sn 5p.", "The remaining notes are on the crystal's structure and ground state.", "r²SCAN puts grey tin, the reference for Sn, about 0.1 eV per atom too far below white tin, the metal (against the real difference in Mehl et al., arXiv:2010.07168). So a metal's formation energy can be about 0.1 eV too high for each Sn atom, as our fit to measured intermetallics also finds, with a wide scatter. That changes its energy above the hull only where elemental Sn is a competing phase."], "values": {"filled_shells": {"Zn 3d": {"electrons_per_atom": 9.9, "centre_eV": -7.75, "lower_mark_eV": -8.0, "upper_mark_eV": -7.4}, "Ga 4s": {"electrons_per_atom": 1.2, "centre_eV": -6.11, "lower_mark_eV": -10.0, "upper_mark_eV": -1.6}, "Ga 4p": {"electrons_per_atom": 2.1, "centre_eV": -3.75, "lower_mark_eV": -8.8, "upper_mark_eV": -0.6}, "Sn 5s": {"electrons_per_atom": 1.5, "centre_eV": -6.18, "lower_mark_eV": -10.2, "upper_mark_eV": -1.2}, "Sn 5p": {"electrons_per_atom": 2.0, "centre_eV": -3.64, "lower_mark_eV": -8.6, "upper_mark_eV": -0.6}}, "states_at_the_fermi_level_per_eV_per_atom": 0.36, "mean_states_per_eV_per_atom_in_ranges_from_the_fermi_level": {"−1.5 to 0 eV": 0.38, "−0.3 to 0 eV": 0.36, "0 to 0.3 eV": 0.33, "0 to 1.5 eV": 0.34}, "shares_at_the_fermi_level_percent": {"Ga 4p": 65, "Ga 4s": 16, "Sn 5p": 8, "Sn 5s": 4, "Zn 3d": 1, "the rest": 7}, "states_at_the_fermi_level_per_eV_per_atom_of_its_element": {"Zn 3d": 0.015, "Ga 4s": 0.08, "Ga 4p": 0.32, "Sn 5s": 0.15, "Sn 5p": 0.33}}, "structure": {"cell": {"a": 8.215, "b": 13.801, "c": 3.91}, "sites": [["Zn", "4i", 0, 0.1524, 0], ["Ga", "4g", 0.1947, 0, 0], ["Ga", "4j", 0, 0.2773, 0.5], ["Ga", "8q", 0.2235, 0.1361, 0.5], ["Sn", "2c", 0.5, 0, 0.5]], "relaxed_in": "r²SCAN", "starting_structure": "a calculated one from the Alexandria database"}, "ground_state": {"method": "r²SCAN", "program": "our DFT code", "energy_above_hull_meV_per_atom": 124, "magnetic_order": "none"}, "notes_on_the_results": {"notes": ["Within 1.5 eV of the Fermi level the density of states, per eV and atom and averaged over about 0.1 eV, is highest (0.43) at −0.90 eV. Within 1.5 eV of the Fermi level it is lowest (0.29) at +0.40 eV.", "The remaining notes are on the crystal's structure and ground state.", "The crystal's relaxation began in space group C2/m with 11 atoms in the primitive cell, and ended within 0.03 Å of the higher symmetry of space group Cmmm."]}, "run_times": {"this_property": ["Our DFT code, r²SCAN single point with density of states (11 atoms, 225 k-points, 1,700-point k-mesh for the density of states): 82 s on 16 vCPUs (Intel Xeon)."]}}